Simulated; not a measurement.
{"formula": "Ir2Se3", "space_group": "R-3c", "property": "Mössbauer parameters", "of": {"nucleus": "193Ir"}, "method": {"name": "r²SCAN", "program": "dft", "known_error": "These runs use's own PAW data, which differ from the ground state's."}, "notes": ["Spin–orbit coupling is left out, which can move the gradients at and beside Ir. In our tests it moved some heavy elements' by next to nothing, and Bi's in Bi₂Se₃ by over half."], "structure": {"cell": {"a": 6.32, "c": 16.554}, "sites": [["Ir", "12c", 0, 0, 0.1485], ["Se", "18e", 0.2967, 0, 0.25]], "relaxed_in": "r²SCAN", "starting_structure": "a calculated one from the Alexandria database"}, "values": {"sites": {"Ir": {"isomer_shift_mm_per_s": -0.75, "quadrupole_splitting_mm_per_s": 0.57, "Vzz_1e21_V_per_m2": 3.67, "asymmetry": 0, "Vzz_axis": "along c"}}}, "ground_state": {"method": "r²SCAN", "program": "dft", "energy_above_hull_meV_per_atom": 47, "magnetic_order": "none"}, "notes_on_the_results": {"notes": ["The parameters are for atoms at rest. Velocities are for the γ ray of 73 keV. The splitting has the sign of eQVzz, for the ground level's tabulated quadrupole moment Q of +751 mb (Stone, IAEA, INDC(NDS)-0833, 2021).", "By Löwdin's projections in the DFT code, Ir's d orbitals hold 7.95 electrons, and dxy + dx²−y² − (dxz + dyz)/2 − dz² is 0.00, with z along the axis of Vzz. These counts move charge from anions to cations, so they compare only between sites with like neighbours, and to about 0.03 electron. A positive imbalance makes Vzz more positive, but uneven p orbitals, which aren't counted, often outweigh it.", "The isomer shift is against Ir metal, from the density at the nucleus by a straight line that is fitted to the measured shifts of 7 sites. So few sites make the known error itself unsure, and five of them are complex ions, which we calculated in salts of our own choice.", "The remaining notes are on the crystal's structure and ground state.", "At its size, the gap in r²SCAN is typically 20 to 40% too narrow, by our tests, and can be under half the real one."]}, "run_times": {"this_property": ["r²SCAN single point with electric field gradients (10 atoms, 6×6×6 k-mesh): 24 s on 4 vCPUs (Intel Xeon).", "r²SCAN single point (10 atoms, 6×6×6 k-mesh): 17 s on 4 vCPUs (AMD EPYC).", "Together these used 2.7 vCPU-minutes."]}}